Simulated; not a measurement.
{"material": "amorphous Si₁O₁.₂₂N₀.₅₂ on monolayer WS₂", "family": "amorphous insulators on monolayer channels", "design": {"channel": "WS2", "host": "Si", "guest": null, "share": 0.2, "nitrogen": 0.3}, "what": "one periodic stack of amorphous Si₁O₁.₂₂N₀.₅₂ and monolayer WS₂, with two interfaces", "formula": "W12H8N26O61S24Si48", "method": "A stack is periodic, with one perfect trigonal prismatic sheet of 12 formula units between the two faces of a film of the insulator. The film was melted and quenched alone by the learned potential PET-MAD, with every mass set to 25 u, and four hydrogens on each face, which extra anions balance (two H₂O in an oxide). Restraints kept it within 21 Å, the anions apart, and each hydrogen on an anion near its face. That potential, with D3's dispersion, laid the sheet on the film and set the stack's height. Then r²SCAN+rVV10 relaxed its atoms for up to about eight steps at Γ, and r²SCAN at one other k-point lined up the sheet and the film's middle by the potentials at their atoms. The insulator's edges are medians over 6 cells of the glass alone, which PET-MAD quenched and r²SCAN relaxed. They are from PBE0 with 1/ε∞ of exact exchange, in one snapshot of PET-MAD's zero-point and 300 K vibrations. The sheet is cut from the 2H crystal, as r²SCAN+rVV10 relaxes that. Its edges are the free sheet's in HSE06, each moved as spin–orbit coupling moves r²SCAN's. The code is our DFT code, but for the crystal, the spin–orbit shifts and the glass's ε∞, which are VASP's.", "check_against_measurements": {"summary": "This method failed its check, against 20 barriers for holes by photoemission on MoS₂ and WS₂ of one or more layers. A change of insulator was 1.31 eV off (root mean square), where 0.5 was allowed and predicting no change gives 1.28. The values were 1.0 eV off, and the worst, one each of TiO₂ and ZnO, 2.5 eV. Three changes of channel on silica were 0.95 eV off, against 0.57. Six conduction edges by internal photoemission were from 0.4 eV too low to 1.4 eV too high. These figures are from before hydrogen was tethered to the anions in the melt. The channel's gap, which the barrier for electrons subtracts, is unchecked, as are the density, the permittivity and the bonds.", "properties": {}}, "caveats": ["The barriers rest on the dipoles of the film's faces, which the potential and the assumed amount of hydrogen set, and the standard errors leave that out. The potential feels no long-range field, and nothing keeps a film unpolarised. So a stack's barriers are for the film's middle, between faces whose own can differ by 2 eV. An insulator that is grown on a sheet may meet it quite differently, and its screening of the sheet's gap isn't included.", "A stack has a gap if r²SCAN gives it over 0.3 eV at its one k-point. The others are averaged in, and the mean is unsound if they are the majority.", "By our own rule, a cell is partly crystallised if its cations' strongest Bragg peak is over half a perfect crystal's. Glassy ones have 0.15 to 0.4 of it, and some lie between.", "The hybrid's gaps of these glasses can miss those of real films by about 2 eV either way. Silica's is 9.9 eV against a measured 8.9 (Afanas'ev and Stesmans, 2000).", "The quick quench leaves defects in some films, such as molecules of water, or silicon with under four anions."], "against_photoemission": "This very pair wasn't compared. In the check's SiO₂ on monolayer WS₂, the barrier for holes is 0.97 eV above one group's measured value. In the check's SiO₂ on multilayer WS₂, the insulator's conduction edge over the channel's valence edge is 0.59 eV above one group's measured value, and the barrier for holes is 0.85 eV above one group's measured value. Nitrogen moves the valence edge, and this design may miss by another amount.", "this_stack": {"electron_barrier_ev": 2.748, "hole_barrier_ev": 1.736, "r2scan_gap_at_one_k_point_ev": 0.011}, "mean_of_all_stacks": {"electron_barrier_ev": 2.387, "hole_barrier_ev": 2.098, "percent_with_a_gap": 56.25}, "partly_crystallised": false, "strongest_bragg_peak_of_the_cations": 0.217, "closest_pair_across_without_hydrogen": {"atoms": "S–N", "angstrom": 3.03}, "hydrogens_on_no_anion": 0, "oxygens_with_two_or_more_hydrogens": 0, "silicons_with_under_four_anions": 6, "quench_ps": 13.8, "structure_from_learned_potential": {"lattice_angstrom": [[10.97, 0.0, 0.0], [-5.485, 9.5, 0.0], [0.0, 0.0, 28.361]], "sites_fractional": [["W", 0.1646, 0.6695, 0.0588], ["S", 0.8311, 0.3362, 0.0035], ["S", 0.8306, 0.3363, 0.1136], ["W", 0.331, 0.0027, 0.0587], ["S", 0.9976, 0.6696, 0.0037], ["S", 0.9969, 0.6697, 0.1137], ["W", 0.1645, 0.1701, 0.0588], ["S", 0.8314, 0.8361, 0.0035], ["S", 0.8306, 0.8362, 0.1133], ["W", 0.3308, 0.5031, 0.0588], ["S", 0.998, 0.1698, 0.0036], ["S", 0.9971, 0.1692, 0.1137], ["W", 0.4966, 0.8351, 0.0583], ["S", 0.1642, 0.5029, 0.0036], ["S", 0.1642, 0.503, 0.1139], ["W", 0.4973, 0.336, 0.0585], ["S", 0.164, 0.0028, 0.0039], ["S", 0.1641, 0.0031, 0.1137], ["W", 0.6642, 0.6691, 0.0583], ["S", 0.3307, 0.3375, 0.004], ["S", 0.3314, 0.3367, 0.1139], ["W", 0.8318, 0.0032, 0.0584], ["S", 0.4978, 0.6689, 0.0033], ["S", 0.4984, 0.67, 0.1135], ["W", 0.665, 0.1699, 0.0586], ["S", 0.3304, 0.8362, 0.0034], ["S", 0.3313, 0.8365, 0.1136], ["W", 0.8307, 0.5024, 0.0585], ["S", 0.4991, 0.1693, 0.004], ["S", 0.4983, 0.1699, 0.1137], ["W", 0.9978, 0.8365, 0.0587], ["S", 0.6646, 0.5025, 0.0033], ["S", 0.664, 0.5027, 0.1133], ["W", 0.9977, 0.3361, 0.0588], ["S", 0.6646, 0.0029, 0.0035], ["S", 0.6638, 0.0018, 0.1127], ["Si", 0.53, 0.4334, 0.6452], ["Si", 0.4642, 0.7819, 0.5563], ["Si", 0.3939, 0.0825, 0.2923], ["O", 0.0247, 0.2001, 0.3532], ["Si", 0.044, 0.4117, 0.4776], ["Si", 0.7631, 0.6279, 0.4921], ["Si", 0.9445, 0.5202, 0.6611], ["O", 0.7399, 0.1095, 0.216], ["O", 0.3844, 0.0496, 0.6348], ["O", 0.0357, 0.2589, 0.4663], ["O", 0.8763, 0.9945, 0.4994], ["O", 0.5114, 0.7317, 0.3568], ["Si", 0.7062, 0.8857, 0.4973], ["Si", 0.3632, 0.0323, 0.6907], ["Si", 0.6529, 0.0488, 0.6837], ["O", 0.4577, 0.4707, 0.3445], ["N", 0.4329, 0.0402, 0.808], ["O", 0.4138, 0.5054, 0.8134], ["N", 0.8069, 0.2162, 0.3008], ["Si", 0.5929, 0.3352, 0.4438], ["O", 0.6969, 0.4994, 0.4516], ["Si", 0.1432, 0.9237, 0.2977], ["O", 0.8474, 0.0075, 0.6261], ["O", 0.6723, 0.033, 0.7852], ["N", 0.0867, 0.6048, 0.6987], ["O", 0.1474, 0.682, 0.3549], ["O", 0.2781, 0.5989, 0.7567], ["N", 0.6884, 0.2794, 0.7672], ["O", 0.5206, 0.0621, 0.7141], ["O", 0.6163, 0.4805, 0.7652], ["O", 0.6232, 0.9268, 0.2891], ["Si", 0.4122, 0.5703, 0.3727], ["Si", 0.799, 0.6294, 0.5922], ["N", 0.627, 0.0483, 0.6258], ["N", 0.7616, 0.5518, 0.5417], ["Si", 0.3861, 0.6308, 0.7988], ["O", 0.9067, 0.6184, 0.6311], ["O", 0.4259, 0.5483, 0.4292], ["N", 0.0756, 0.5084, 0.4318], ["Si", 0.6726, 0.0936, 0.4219], ["Si", 0.3236, 0.4672, 0.5773], ["O", 0.9611, 0.7579, 0.8509], ["O", 0.8618, 0.1916, 0.5686], ["O", 0.2543, 0.0373, 0.2589], ["N", 0.032, 0.0249, 0.4242], ["Si", 0.9115, 0.9046, 0.6327], ["Si", 0.1477, 0.1152, 0.6834], ["O", 0.526, 0.1366, 0.5539], ["N", 0.412, 0.7216, 0.4985], ["N", 0.4473, 0.2521, 0.4837], ["O", 0.9175, 0.7598, 0.474], ["Si", 0.6729, 0.083, 0.2679], ["Si", 0.9187, 0.8873, 0.7313], ["O", 0.0816, 0.9965, 0.6412], ["N", 0.6519, 0.7064, 0.4884], ["O", 0.6371, 0.9054, 0.7061], ["N", 0.029, 0.4502, 0.531], ["O", 0.3793, 0.2611, 0.8015], ["O", 0.3937, 0.9613, 0.4866], ["Si", 0.8609, 0.6628, 0.2663], ["O", 0.3584, 0.82, 0.4113], ["O", 0.2663, 0.872, 0.7075], ["O", 0.8019, 0.6397, 0.2133], ["Si", 0.866, 0.8452, 0.3409], ["O", 0.0285, 0.0548, 0.7249], ["O", 0.7961, 0.182, 0.7014], ["O", 0.2515, 0.5156, 0.3598], ["O", 0.1435, 0.86, 0.4166], ["O", 0.4526, 0.2465, 0.3073], ["N", 0.2899, 0.9506, 0.333], ["O", 0.8777, 0.76, 0.3855], ["N", 0.3692, 0.4493, 0.5185], ["N", 0.0046, 0.8009, 0.7504], ["N", 0.0385, 0.9723, 0.3282], ["O", 0.2834, 0.1131, 0.7079], ["Si", 0.9923, 0.8463, 0.4271], ["Si", 0.1233, 0.7498, 0.7297], ["O", 0.5962, 0.0125, 0.3716], ["O", 0.5882, 0.4476, 0.8577], ["N", 0.6456, 0.903, 0.5525], ["O", 0.2622, 0.2124, 0.3721], ["Si", 0.5754, 0.1052, 0.7766], ["N", 0.3432, 0.1432, 0.8842], ["Si", 0.6543, 0.3856, 0.7291], ["Si", 0.0649, 0.8287, 0.8071], ["Si", 0.4223, 0.3114, 0.3537], ["N", 0.3757, 0.3952, 0.6224], ["Si", 0.9211, 0.3926, 0.2784], ["O", 0.8289, 0.2013, 0.4026], ["N", 0.5482, 0.3361, 0.6836], ["Si", 0.4953, 0.1266, 0.4976], ["N", 0.3463, 0.1727, 0.9216], ["Si", 0.6653, 0.8933, 0.762], ["O", 0.5263, 0.0873, 0.267], ["O", 0.3902, 0.8647, 0.5786], ["Si", 0.8456, 0.3116, 0.7394], ["O", 0.8454, 0.8187, 0.6818], ["Si", 0.4803, 0.0255, 0.5972], ["O", 0.7925, 0.7381, 0.2973], ["N", 0.6264, 0.1977, 0.4548], ["Si", 0.3343, 0.1058, 0.8196], ["Si", 0.3258, 0.2861, 0.5023], ["Si", 0.0935, 0.1064, 0.3698], ["Si", 0.752, 0.0399, 0.5903], ["Si", 0.9021, 0.239, 0.3513], ["O", 0.5322, 0.3135, 0.3914], ["O", 0.803, 0.877, 0.7694], ["Si", 0.2078, 0.3285, 0.649], ["O", 0.8209, 0.4382, 0.7053], ["Si", 0.1195, 0.5337, 0.377], ["O", 0.1704, 0.156, 0.5065], ["O", 0.4091, 0.6366, 0.5853], ["Si", 0.1354, 0.4892, 0.7277], ["Si", 0.2414, 0.8345, 0.3796], ["Si", 0.4403, 0.8563, 0.4613], ["O", 0.1574, 0.7474, 0.791], ["O", 0.8029, 0.4995, 0.2896], ["O", 0.2007, 0.4293, 0.6887], ["O", 0.9488, 0.4037, 0.6283], ["N", 0.1513, 0.3591, 0.5951], ["O", 0.7776, 0.9212, 0.3561], ["O", 0.9861, 0.4147, 0.3415], ["O", 0.8693, 0.8014, 0.5888], ["O", 0.1673, 0.9931, 0.8198], ["Si", 0.62, 0.8932, 0.3446], ["Si", 0.0218, 0.1079, 0.4739], ["Si", 0.9948, 0.3538, 0.5787], ["O", 0.5375, 0.7614, 0.7867], ["O", 0.3114, 0.6743, 0.841], ["N", 0.0024, 0.3769, 0.7601], ["Si", 0.4706, 0.6061, 0.4827], ["N", 0.6264, 0.9462, 0.4561], ["N", 0.0383, 0.7606, 0.2733], ["O", 0.6541, 0.5755, 0.6249], ["Si", 0.5027, 0.4259, 0.8085], ["H", 0.8675, 0.6768, 0.1873], ["H", 0.0938, 0.7147, 0.2621], ["H", 0.7017, 0.4372, 0.2871], ["H", 0.6881, 0.0567, 0.1884], ["H", 0.3661, 0.7248, 0.8682], ["H", 0.8675, 0.6795, 0.846], ["H", 0.6449, 0.4031, 0.8592], ["H", 0.2209, 0.7245, 0.8106]]}, "structure_after_r2scan": {"lattice_angstrom": [[10.97, 0.0, 0.0], [-5.485, 9.5, 0.0], [0.0, 0.0, 28.361]], "sites_fractional": [["W", 0.1229, 0.6221, 0.0628], ["S", 0.7892, 0.2886, 0.0075], ["S", 0.7894, 0.2895, 0.118], ["W", 0.2898, 0.9556, 0.0631], ["S", 0.9561, 0.6223, 0.0075], ["S", 0.956, 0.6226, 0.1176], ["W", 0.1228, 0.1225, 0.063], ["S", 0.7894, 0.7888, 0.0073], ["S", 0.7891, 0.7882, 0.118], ["W", 0.2892, 0.4548, 0.0629], ["S", 0.9564, 0.1224, 0.0076], ["S", 0.9559, 0.1224, 0.1184], ["W", 0.4553, 0.7882, 0.0627], ["S", 0.1228, 0.4554, 0.0075], ["S", 0.1229, 0.4556, 0.1183], ["W", 0.4556, 0.2878, 0.0627], ["S", 0.1236, 0.9566, 0.0076], ["S", 0.1232, 0.956, 0.1184], ["W", 0.6223, 0.6216, 0.0626], ["S", 0.2889, 0.2876, 0.0074], ["S", 0.2897, 0.2885, 0.1184], ["W", 0.7903, 0.9555, 0.0628], ["S", 0.4555, 0.6217, 0.0074], ["S", 0.456, 0.6217, 0.118], ["W", 0.6217, 0.1227, 0.063], ["S", 0.289, 0.7886, 0.0075], ["S", 0.2893, 0.7884, 0.1183], ["W", 0.7887, 0.4552, 0.0626], ["S", 0.4549, 0.1208, 0.0076], ["S", 0.4556, 0.1222, 0.1187], ["W", 0.9564, 0.7898, 0.0626], ["S", 0.6222, 0.4548, 0.0072], ["S", 0.6221, 0.455, 0.1179], ["W", 0.9564, 0.2889, 0.0629], ["S", 0.6228, 0.9557, 0.0077], ["S", 0.6222, 0.9548, 0.1173], ["Si", 0.5418, 0.4464, 0.6446], ["Si", 0.474, 0.7943, 0.5544], ["Si", 0.4002, 0.09, 0.2903], ["O", 0.0312, 0.2072, 0.3491], ["Si", 0.0519, 0.4208, 0.4764], ["Si", 0.7711, 0.6381, 0.49], ["Si", 0.9558, 0.5342, 0.66], ["O", 0.7423, 0.1155, 0.2138], ["O", 0.3964, 0.0627, 0.6328], ["O", 0.0343, 0.2659, 0.4641], ["O", 0.8849, 0.0043, 0.4971], ["O", 0.515, 0.7393, 0.353], ["Si", 0.7154, 0.8956, 0.4949], ["Si", 0.3736, 0.0446, 0.6884], ["Si", 0.6655, 0.0636, 0.6812], ["O", 0.4624, 0.4786, 0.3423], ["N", 0.4408, 0.0439, 0.8058], ["O", 0.4228, 0.5182, 0.8103], ["N", 0.8134, 0.2283, 0.2992], ["Si", 0.595, 0.3438, 0.4425], ["O", 0.7014, 0.5091, 0.4498], ["Si", 0.1497, 0.9311, 0.2948], ["O", 0.8566, 0.0188, 0.6247], ["O", 0.6821, 0.0437, 0.7829], ["N", 0.0932, 0.6177, 0.6996], ["O", 0.1529, 0.6905, 0.3533], ["O", 0.2826, 0.6102, 0.7572], ["N", 0.6931, 0.2887, 0.7652], ["O", 0.5302, 0.0718, 0.7118], ["O", 0.627, 0.4959, 0.7631], ["O", 0.6343, 0.9375, 0.2869], ["Si", 0.4193, 0.5793, 0.3712], ["Si", 0.8139, 0.6423, 0.5899], ["N", 0.6391, 0.0629, 0.6237], ["N", 0.7796, 0.5655, 0.5394], ["Si", 0.3991, 0.6463, 0.7964], ["O", 0.9221, 0.6348, 0.6298], ["O", 0.4371, 0.5627, 0.4273], ["N", 0.0804, 0.5175, 0.4306], ["Si", 0.68, 0.1024, 0.4198], ["Si", 0.3384, 0.4826, 0.5759], ["O", 0.9769, 0.7795, 0.8516], ["O", 0.8745, 0.2052, 0.5679], ["O", 0.2618, 0.0432, 0.2559], ["N", 0.034, 0.0321, 0.4209], ["Si", 0.9225, 0.9176, 0.6309], ["Si", 0.1607, 0.1306, 0.6807], ["O", 0.5416, 0.1481, 0.5512], ["N", 0.422, 0.733, 0.4972], ["N", 0.4547, 0.2607, 0.4821], ["O", 0.9251, 0.7702, 0.4717], ["Si", 0.6809, 0.0937, 0.2667], ["Si", 0.9341, 0.9057, 0.73], ["O", 0.0931, 0.0118, 0.6388], ["N", 0.6603, 0.716, 0.4876], ["O", 0.653, 0.9209, 0.7029], ["N", 0.0407, 0.4629, 0.5298], ["O", 0.4043, 0.2773, 0.8053], ["O", 0.4042, 0.9715, 0.4848], ["Si", 0.8686, 0.6604, 0.2676], ["O", 0.3661, 0.8287, 0.4094], ["O", 0.2753, 0.8846, 0.7056], ["O", 0.7962, 0.6009, 0.2171], ["Si", 0.8731, 0.8499, 0.3388], ["O", 0.0412, 0.0734, 0.7224], ["O", 0.8072, 0.197, 0.7], ["O", 0.2578, 0.5247, 0.3589], ["O", 0.1518, 0.8706, 0.4146], ["O", 0.4555, 0.252, 0.3055], ["N", 0.2953, 0.9573, 0.3305], ["O", 0.888, 0.7651, 0.3828], ["N", 0.3817, 0.4624, 0.5184], ["N", 0.0213, 0.8233, 0.7514], ["N", 0.044, 0.9785, 0.3253], ["O", 0.2942, 0.1259, 0.7057], ["Si", 0.0002, 0.8564, 0.4249], ["Si", 0.1344, 0.7656, 0.73], ["O", 0.6048, 0.0211, 0.3689], ["O", 0.6134, 0.4919, 0.856], ["N", 0.6559, 0.9158, 0.5504], ["O", 0.2673, 0.2196, 0.3697], ["Si", 0.5831, 0.1142, 0.7747], ["N", 0.3823, 0.1471, 0.8893], ["Si", 0.6619, 0.3976, 0.728], ["Si", 0.0825, 0.8514, 0.8083], ["Si", 0.4273, 0.3192, 0.3519], ["N", 0.3893, 0.4216, 0.6258], ["Si", 0.9282, 0.4049, 0.2786], ["O", 0.8365, 0.2083, 0.4], ["N", 0.556, 0.3445, 0.6825], ["Si", 0.504, 0.1382, 0.4951], ["N", 0.4448, 0.2436, 0.9127], ["Si", 0.6784, 0.9072, 0.7587], ["O", 0.5332, 0.0952, 0.265], ["O", 0.4011, 0.8776, 0.5772], ["Si", 0.8512, 0.3242, 0.7386], ["O", 0.8617, 0.8328, 0.6807], ["Si", 0.4921, 0.0392, 0.5946], ["O", 0.7986, 0.7373, 0.2962], ["N", 0.6337, 0.2072, 0.4515], ["Si", 0.3563, 0.1206, 0.8244], ["Si", 0.3381, 0.2829, 0.5165], ["Si", 0.099, 0.1133, 0.3671], ["Si", 0.7628, 0.0521, 0.5879], ["Si", 0.9101, 0.2479, 0.3494], ["O", 0.542, 0.3263, 0.3885], ["O", 0.8177, 0.8957, 0.7676], ["Si", 0.2196, 0.3472, 0.6487], ["O", 0.8286, 0.451, 0.7038], ["Si", 0.1269, 0.5436, 0.3761], ["O", 0.1755, 0.1646, 0.5018], ["O", 0.4199, 0.6526, 0.5853], ["Si", 0.1392, 0.5008, 0.7287], ["Si", 0.2488, 0.8434, 0.3779], ["Si", 0.4493, 0.866, 0.4595], ["O", 0.1709, 0.7652, 0.7911], ["O", 0.825, 0.5061, 0.2958], ["O", 0.1998, 0.4353, 0.6904], ["O", 0.9606, 0.4173, 0.6277], ["N", 0.1641, 0.3757, 0.595], ["O", 0.7824, 0.9227, 0.3542], ["O", 0.9954, 0.4234, 0.34], ["O", 0.8794, 0.8137, 0.5874], ["O", 0.1864, 0.0134, 0.8227], ["Si", 0.6272, 0.9007, 0.3424], ["Si", 0.0321, 0.1192, 0.4717], ["Si", 0.0071, 0.3673, 0.5775], ["O", 0.5501, 0.7688, 0.78], ["O", 0.3378, 0.7031, 0.8391], ["N", 0.0055, 0.3911, 0.7615], ["Si", 0.4774, 0.613, 0.4819], ["N", 0.6348, 0.9544, 0.4534], ["N", 0.0449, 0.7708, 0.2681], ["O", 0.6687, 0.5825, 0.6227], ["Si", 0.5187, 0.4449, 0.8082], ["H", 0.8412, 0.6541, 0.1891], ["H", 0.1016, 0.7356, 0.2503], ["H", 0.7502, 0.469, 0.3195], ["H", 0.673, 0.0697, 0.1893], ["H", 0.402, 0.771, 0.8614], ["H", 0.8882, 0.6932, 0.848], ["H", 0.6278, 0.4237, 0.8724], ["H", 0.241, 0.7485, 0.8092]]}, "definitions": "The barrier for holes is the channel's valence edge less the insulator's, and that for electrons is the insulator's conduction edge less the channel's. By our own rule, the glass's valence edge passes over one filled level for every 20 anions, which in oxides usually puts it 0.2 to 0.7 eV under the highest, and with nitrogen can put it further. Its conduction edge passes over up to as many empty levels that are spread over fewer than ten atoms.", "run_times": ["r²SCAN and HSE06 on the channel in our DFT code, 2 runs (3 to 12 atoms): 22 to 28 s each on 16 vCPUs (AMD EPYC, Intel Xeon).", "melt, quench and vibrations of the glass with PET-MAD, 6 runs (118 atoms): 2,823 to 2,901 s each on 4 vCPUs (AMD EPYC).", "r²SCAN relaxation of the glass in our DFT code, 6 runs (118 atoms): 81 to 374 s each on 16 vCPUs (AMD EPYC, Intel Xeon).", "levels of the glass in our DFT code, once with HSE06 and twice with dielectric-dependent PBE0, 6 runs (118 atoms): 159 to 203 s each on 16 vCPUs (AMD EPYC).", "melt and quench of the film with PET-MAD, 16 runs (143 atoms): 2,606 to 3,207 s each on 4 vCPUs (AMD EPYC).", "relaxation of the sheet on the film with PET-MAD and D3, 16 runs (179 atoms): 209 to 434 s each on 4 vCPUs (Intel Xeon).", "r²SCAN+rVV10 relaxation of the stack in our DFT code, 16 runs (179 atoms): 82 to 171 s each on 16 vCPUs (AMD EPYC)."]}